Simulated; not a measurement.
{"formula": "SrCa2P2", "space_group": "P-3m1", "property": "orbital make-up of the electronic states", "method": {"name": "r²SCAN+rVV10, with Löwdin's projections of the states", "program": "our DFT code", "known_error": "In our tests on 61 crystals, our DFT code and VASP agreed within 0.05 eV on a centre and 1 point on a share nine times in ten, but another choice of orbitals often changes a share by 10 to 60% of itself, and typically moves a centre by 0.1 eV, or by 0.3 for an early metal's d and 0.7 for a metal's p."}, "notes": ["Our DFT code projects the states on free atoms' orbitals, made orthogonal by Löwdin's method, and our own script averages over energy, so counts and shares are approximate.", "A shell's centre is the mean energy of the middle 80% of its filled states, over all its element's atoms, and its marks are the means around their 10% and 90% points. Its count includes its share of the bonds, so a formally empty shell has one too.", "Energies are from the valence-band top, and states are counted down to −17 eV. A shell may have gaps between its marks, so its centre is a mean and needn't be a level. Weight in a distant band can pull a mark far out, and the centre too.", "The shares of the highest filled and the lowest empty state are means over any states that are degenerate with them. Those within 0.3 eV can differ, since a flatter band nearby can outweigh that state.", "The rest of the states lies in shells that aren't named, such as most elements' outer s, or in no orbital, as between the atoms. Most metals' empty p shells aren't projected on, so their neighbours' counts and shares take in part of that weight.", "The empty d shells of Sr and Ca are projected on for the shares, and not for the counts.", "The d shells of Sr and Ca are wide enough to take in part of the neighbours' states, so their weight in the filled states can be too high.", "The remaining notes are on the crystal's structure and ground state.", "The gap in r²SCAN+rVV10 is typically 20 to 30% too narrow, by our tests."], "values": {"filled_shells": {"P 3p": {"electrons_per_atom": 5.0, "centre_eV": -0.82, "lower_mark_eV": -1.8, "upper_mark_eV": -0.3}}, "shares_within_0.3_eV_of_the_valence_band_top_percent": {"P 3p": 78, "Ca 3d": 15, "Sr 4d": 4, "the rest": 4}, "shares_within_0.3_eV_of_the_conduction_band_bottom_percent": {"Ca 3d": 52, "Sr 4d": 35, "P 3p": 3, "the rest": 10}, "shares_of_the_highest_filled_state_percent": {"P 3p": 76, "Ca 3d": 19, "the rest": 4}, "shares_of_the_lowest_empty_state_percent": {"Sr 4d": 53, "Ca 3d": 38, "P 3p": 1, "the rest": 9}}, "structure": {"cell": {"a": 4.689, "c": 7.435}, "sites": [["Sr", "1a", 0, 0, 0], ["Ca", "2d", "1/3", "2/3", 0.3532], ["P", "2d", "1/3", "2/3", 0.7555]], "relaxed_in": "r²SCAN+rVV10", "starting_structure": "a calculated one from the Alexandria database"}, "ground_state": {"method": "r²SCAN+rVV10", "program": "our DFT code", "energy_above_hull_meV_per_atom": 0, "magnetic_order": "none"}, "run_times": {"this_property": ["Our DFT code, r²SCAN+rVV10 single point with density of states, 2 runs (5 atoms, 144 k-points, 1,568-point k-mesh for the density of states): 8 s each on 16 vCPUs (AMD EPYC).", "Of these, the runs added for the analysis of the shells (methods run: r²SCAN+rVV10) used 2.1 vCPU-minutes.", "Of these, the runs added for the analysis of the band edges (methods run: r²SCAN+rVV10) used 2.1 vCPU-minutes.", "A calculation may also rest on runs that weren't added for it."]}}